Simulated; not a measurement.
{"formula": "AgBiFe2O6(O2)", "space_group": "P1", "property": "magnetic ground state among collinear orders", "method": {"name": "r²SCAN", "program": "dft", "known_error": "On insulators without a U in our tests, it told rightly whether a magnet has a net moment or is an antiferromagnet in 124 of 135, missed measured ordered moments by 0.4 μB on average, and gave an order to 9 of 22 that really have none. Its competing phases and elements may have used any of our builds. Put on one zero, their energies agreed within 0.13 meV per atom in nine of ten, but about one magnetic run in fifty ended in another state."}, "notes": ["The moments are spins alone, and a site's is that within a sphere whose radius is about 0.4 of its atom's shortest bond.", "A label such as Fe1 counts that element's sites, in the structure's order.", "The values with spin–orbit coupling rest on a further run, with no atom moved and the spins started along c. All the others leave it out."], "caution": "Some of these results are doubtful; see the notes after them.", "structure": {"cell": {"a": 4.949, "b": 5.534, "c": 6.195, "alpha": 66.86, "beta": 77.48, "gamma": 86.31}, "sites": [["Ag", "1a", 0, 0, 0], ["Bi", "1a", 0.6567, 0.1891, 0.4503], ["Fe", "1a", 0.101, 0.6838, 0.5975], ["Fe", "1a", 0.5515, 0.5328, 0.8512], ["O", "1a", 0.0246, -0.0121, 0.3723], ["O", "1a", 0.2505, 0.6357, 0.1509], ["O", "1a", 0.2719, 0.3864, 0.7956], ["O", "1a", 0.3644, 0.6327, 0.3226], ["O", "1a", 0.3889, 0.837, 0.656], ["O", "1a", 0.6238, 0.2442, 0.095], ["O", "1a", 0.8383, 0.7452, 0.8366], ["O", "1a", 0.8449, 0.4851, 0.5931]], "relaxed_in": "r²SCAN", "starting_structure": "a calculated one from the Alexandria database"}, "values": {"magnetic_order": "ferrimagnetic", "kind_of_order_is_decided_in_this_method": true, "net_moment_μB_per_formula_unit": 2.0, "magnetisation_T": 0.15, "site_moments_μB": {"Ag": 0.13, "Fe1": -2.27, "Fe2": 2.93, "O1": -0.04, "O2": 0.37, "O3": 0.06, "O4": 0.28, "O6": 0.15}, "with_spin_orbit": {"sizes_of_spin_moments_μB": {"Fe": {"from": 2.26, "to": 2.93}, "O": {"from": 0.0, "to": 0.37}}, "net_spin_moment_μB_per_formula_unit": 2.0}, "without_it_on_the_same_k_points": {"sizes_of_spin_moments_μB": {"Fe": {"from": 2.27, "to": 2.93}, "O": {"from": 0.0, "to": 0.37}}, "net_spin_moment_μB_per_formula_unit": 2.0}, "list_of_orders": [{"order": "the ground state's order (spins opposed in all of the Fe1–Fe2 pairs at 2.82 Å, all at 2.90 Å and all at 5.41 Å)", "energy_meV_per_magnetic_atom": -84}, {"order": "spins opposed in all of the Fe1–Fe2 pairs at 2.82 Å, all at 2.90 Å and none at 5.41 Å", "energy_meV_per_magnetic_atom": -78}, {"order": "spins opposed in none of the Fe1–Fe2 pairs at 2.82 Å, all at 2.90 Å and none at 5.41 Å", "energy_meV_per_magnetic_atom": -65}, {"order": "spins opposed in all of the Fe1–Fe2 pairs at 2.82 Å, none at 2.90 Å and all at 5.41 Å", "energy_meV_per_magnetic_atom": -50}, {"order": "parallel spins", "energy_meV_per_magnetic_atom": 0}]}, "ground_state": {"method": "r²SCAN", "program": "dft", "energy_above_hull_meV_per_atom": 91}, "notes_on_the_results": {"notes": ["By their coarse meshes of k-points, the list's energies can be several meV off.", "The crystal's relaxation moved far from the starting structure.", "Started from a learned potential's guess instead, DFT relaxes the crystal into another form, with space group P1 and 12.19 Å³ per atom, which is 6 meV per atom lower, and which the energy above the hull doesn't count. That form is ferrimagnetic, with moments of up to 2.14 μB within atomic spheres.", "Spins are opposed in all of the Fe1–Fe2 pairs at 2.82 Å and in all at 2.90 Å.", "This is the lowest state found from 24 collinear starts. The list's distances and energies, per Fe, are from rougher runs with fewer k-points, on the structure relaxed from parallel spins. With the two compared states relaxed and with the full k-points, this state lies 69 meV per Fe below parallel spins. The list leaves out further states, from −48 up. In the list, the state at 0 is a metal.", "Without a U, the gap in r²SCAN of a compound with moments on an open d shell can be several times too narrow."]}}